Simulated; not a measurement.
{"film": "amorphous SnO₂", "defect": "an oxygen vacancy", "series": "Oxygen vacancies in amorphous SnO₂, from site to site", "method": "Plane-wave PAW DFT in our DFT code, at the one k-point (¼, ¼, ¼) and at the film's own fixed lattice. r²SCAN found the structures, with the middle of a smooth cutoff at 330 eV in the searches and then at 540 eV. HSE06, DD-PBE0 and HISS are single points at those structures, at 510 eV. DD-PBE0 has 1/ε∞ = 0.259 of exact exchange, by the film's calculated ε∞, and HISS is a double range-separated hybrid. An even number of electrons was relaxed without spin, and then tested for a lower magnetic state in r²SCAN, but in the hybrids only at saddles with a narrow gap. \"HSE06, relaxed\" is no single point, but has each structure converged again in HSE06. At each charge DFT relaxed starting structures about the site, and for a full shell that stayed there a learned potential proposed more. The lowest form at the site was taken, which needn't be the lowest in the cell. Where hops were searched, it then settled, step by step, into any lower minimum that it reaches with its electrons kept, either over less than 0.2 eV or, if that minimum is no hop away, by a way no higher than its lowest hop. Values are for the settled form unless they say otherwise. A vacancy lies at that O site of the perfect film which is left over when all O are matched to those by the least movement, so it can move while trapped electrons stay on some of the same metals. An ionised one often settles at another site, and its main level then includes that move. Annealing, which wasn't done, would let an ionised one find lower sites and the glass close up further about it, and so raise its levels. Where no other start held two electrons, some moved metals or an O by 1 to 3 Å to make room for them, and how fast such a form arises is unknown. A formation energy has the Fermi level at the conduction edge, counts O from ½O₂ and H from ½H₂ at rest, and has Kumagai and Oba's correction for a charge's images. A level (q/q′) is the Fermi level at which those charges tie. Levels are counted from the same method's conduction edge in the perfect cell, with its atoms at rest, so a negative one is in the gap and a positive one in the band. That edge is at Γ, from a 2×2×2 mesh. Electrons that spread over more than a quarter of the atoms are the band's, and give no value. Atoms' shares and charges, lengths and harmonic wavenumbers are r²SCAN's. A free energy adds the ideal gas and three modes for each atom that comes or goes, and no other change in the film's vibrations or edges. To see whether the glass itself had relaxed, each full shell's form was undone, with any missing O put back in the best of up to 25 holes. A form one hop away wasn't, and may include such a gain. It's the end of one of the lowest few hops, and others may end lower. A metal counts as bonded to O and to H within 2.6 and 2.35 Å for Sn. A bond to O is broken or made if it passes that by 0.15 Å on both sides. Coordinates are in Å from the O, the vacant site, the H or the middle of two H.", "film's_making": "The film is modelled by 6 cubic and periodic cells of 156 atoms, with no surface and no hydrogen of their own. They're fully oxidised (Sn at +4), so no cation dopes them, and they have no carriers. A learned potential cooled each from a melt, at 30 K/ps from 1,900 to 700 K, at no pressure. r²SCAN relaxed the cells to zero pressure, though a cube keeps a shear stress, mostly of 1 to 2 GPa, and aged them: it put a vacancy (neutral, and +2) or a proton at each O, or a hydride beside each metal atom, relaxed, undid that and relaxed again, and kept forms that were over 0.04 eV lower with no O–O or metal–metal bond. A wider search can still find lower ones. A sputtered or ALD film isn't made so, and its structure may differ.", "known_errors": "A random sample of defects was repeated, across some tens of amorphous oxides of In or Sn with various other cations. At the same structures, 34 r²SCAN levels differed in VASP by 0.03 eV, and 70 formation energies by 0.05 (root mean squares; 2 and 4% of the gap). From each method's conduction edge, 136 levels lay on average 0.53 eV higher in r²SCAN than in the RPA with G₀W₀'s edge, and 0.38 higher in HSE06 (20 and 14% of G₀W₀'s gap). DD-PBE0's and HISS's differed from the RPA's by 2 and 4% of it (root mean squares), though their gaps are 19 and 23% wider. None of those was a one-electron level, or that of a hydroxyl's own search. The following tests are of the same methods in amorphous In–Ga–Zn oxides, and not in this film. At 34 sites r²SCAN's search was repeated with twice the effort and another seed. Of their 60 forms, 49 kept their energy within 0.05 eV. Seven came out lower, by up to 0.4 eV (about 30% of r²SCAN's gap), and four higher, by up to 0.75. Forms in five compositions were relaxed again in cells eight times as large, in r²SCAN at the lower cutoff and with no new search. Some bare vacancies then gave their electrons to the band, and fell by 0.4 to 1.5 eV (30% of r²SCAN's gap or more), so the small cell can hold forms that a film wouldn't. They were all three neutral ones whose filled level lay within 0.3 eV of the conduction edge, three of 13 from there to 0.7, and seven of nine at +1 within 0.6, but none of 13 deeper forms. With electrons kept at the defect, 39 levels moved by 0.05 eV (root mean square; 4% of that gap), and 81 formation energies by 0.06, but 20 others, in which more than five atoms move over 0.5 Å, by 0.18 (15%). Where the ionised vacancy barely stays at its site, how far it settles depends on the search. ", "lab_check": "Nothing that this method gives for defects in this film has been checked against measurements. Against six measured amorphous oxides with Sn or Mg, HSE06's gaps were on average 31% too narrow, and HISS's and DD-PBE0's 12 and 15% off (root mean squares). What follows is of the same method in oxides of In, Ga and Zn alone. We found no measured thermodynamic level or formation energy of this defect in an amorphous film, so those and their trends with composition are unchecked. In crystalline ZnO, each method makes the vacancy deep, with no stable +1 charge, as is observed. Its filled level's depth there was 32% (1.0 eV) less than its absorption peak's energy in HSE06, which misses our bar of 0.8 eV, and 9 to 11% less in DD-PBE0 and HISS. With no bar set, 53 neutral vacancies' filled levels in amorphous InGaZnO₄ were compared with the mean optical depths of states in two sorts of transistor, which were put down to vacancies only by comparison with DFT. On average HSE06's were 17 and 31% too shallow, DD-PBE0's 36 and 13% too deep, and HISS's within 15%. HSE06's gap of amorphous InGaZnO₄ is 21% under measured ones, and DD-PBE0's and HISS's are 8 to 9% over.", "cell": {"atoms": "Sn52 O104", "side_Å": 12.68, "film's_density_g/cm³": 6.41}, "site": "cell 1, site 122 (Sn2), an O that was chosen at random, apart from its cell's others", "that_O_in_the_perfect_film": {"its_metals_(and_how_many_O_each_has)": "Sn at 1.95 Å (6 O), Sn at 1.97 Å (6 O)", "Bader_charge_e": -1.28, "electron's_potential_energy_over_the_mean_at_O_eV": 0.71, "atoms_within_3.5_Å_xyz": "O 0.00 0.00 0.00; Sn -0.01 1.29 1.46; Sn -1.32 -1.14 -0.90; O 1.46 1.90 -1.57; O -1.41 0.09 -2.50; O 0.96 -0.16 2.71; O -1.55 -2.45 0.59; O 1.60 -0.50 -2.56; O -2.13 1.85 1.31; O -3.11 -0.30 -0.09; Sn 0.35 1.03 -2.96; O -0.15 -2.67 -1.71; O 0.03 3.15 0.57; O 3.03 -0.27 1.06; O 1.91 2.09 1.83; Sn 3.04 0.67 -1.33; O -1.89 -0.52 2.79"}, "cell's_gap_eV": {"r²SCAN": 0.97, "HSE06": 1.98, "DD-PBE0": 2.77, "HISS": 2.97, "HSE06, relaxed": 2.14}, "calculated_static_permittivity_in_the_correction": 13.4, "charges": [{"charge": "+2", "starting_structures": "30, of which 8 went to another place or bonding", "film's_change": {"furthest_move": "O by 1.37 Å", "move_over_0.5_Å": "6 O and 1 Sn", "bonds_broken": "4 Sn–O", "bonds_made": "3 Sn–O"}, "atoms_within_3.5_Å_xyz": "O 0.61 -0.77 -1.65; Sn -1.32 -1.42 -1.17; O 0.61 -0.37 2.26; Sn 0.17 1.49 1.85; O 1.41 1.71 -1.50; O 2.62 -0.30 0.70; O -1.45 -2.44 0.52; O -2.93 -0.33 -0.14; O -1.91 1.80 1.41; O -1.65 0.09 -2.50; Sn 0.19 0.93 -2.84; O 0.20 3.12 0.69; Sn 3.08 0.68 -1.18", "formation_energy_eV": {"r²SCAN": 2.33, "HSE06": 2.28, "DD-PBE0": 2.99, "HISS": 3.42, "HSE06, relaxed": 2.41}, "of_which_the_images'_correction_in_r²SCAN_eV": 0.39, "a_lower_form_one_hop_away": {"hop": "the vacancy moves", "barrier_in_r²SCAN_eV": 0.7, "formation_energy_eV": {"r²SCAN": 1.54, "HSE06": 1.68, "DD-PBE0": 2.39, "HISS": 2.81, "HSE06, relaxed": 1.82}}}, {"charge": "+1", "starting_structures": "9, of which 4 gave electrons to the conduction band", "trapped_electrons": {"of_the_highest_filled_level": "Sn with 5 O has 34% (and gains 0.55 e)"}, "film's_change": {"furthest_move": "O by 1.32 Å", "move_over_0.5_Å": "2 O", "bonds_broken": "3 Sn–O", "bonds_made": "2 Sn–O"}, "trapped_electrons'_Kohn–Sham_level_eV": {"r²SCAN": -0.46, "HSE06": -0.93, "DD-PBE0": -1.65, "HISS": -1.53, "HSE06, relaxed": -0.99}, "formation_energy_eV": {"r²SCAN": 2.77, "HSE06": 2.71, "DD-PBE0": 3.08, "HISS": 3.41, "HSE06, relaxed": 2.8}, "of_which_the_images'_correction_in_r²SCAN_eV": 0.1}, {"charge": "0", "starting_structures": "32, of which 2 gave electrons to the conduction band", "trapped_electrons": {"of_the_highest_filled_level": "Sn with 5 O has 16% (and gains 0.66 e), Sn with 5 O has 16% (and gains 0.55 e)", "closest_of_those_metals": "Sn–Sn at 3.05 Å, against 3.64 in the perfect film"}, "film's_change": {"furthest_move": "O by 0.99 Å", "move_over_0.5_Å": "7 O and 2 Sn", "bonds_broken": "4 Sn–O", "bonds_made": "4 Sn–O"}, "atoms_within_3.5_Å_xyz": "Sn 0.30 1.03 0.74; Sn -1.25 -1.05 -0.86; O 1.31 1.55 -1.20; O 0.67 -0.18 2.43; O 2.50 -0.39 0.64; O -1.34 0.11 -2.53; O -1.56 -2.40 0.61; O -1.88 1.86 1.46; O -3.10 -0.24 -0.07; O 1.64 -0.51 -2.60; O -0.15 -2.65 -1.72; O 0.13 3.13 0.54; Sn 0.40 1.04 -2.99; O 1.96 1.95 1.86; Sn 3.09 0.51 -1.32", "trapped_electrons'_Kohn–Sham_level_eV": {"r²SCAN": -0.81, "HSE06": -1.38, "DD-PBE0": -2.12, "HISS": -2.0, "HSE06, relaxed": -1.57}, "formation_energy_eV": {"r²SCAN": 2.51, "HSE06": 2.27, "DD-PBE0": 2.3, "HISS": 2.75, "HSE06, relaxed": 2.25}}], "level_(+2/0)_from_the_conduction_edge_eV": {"r²SCAN": 0.09, "HSE06": -0.01, "DD-PBE0": -0.34, "HISS": -0.33, "HSE06, relaxed": -0.08}, "that_level_with_the_lower_forms_one_hop_away_eV": {"r²SCAN": 0.48, "HSE06": 0.29, "DD-PBE0": -0.04, "HISS": -0.03, "HSE06, relaxed": 0.21}, "stable_charge_at_the_conduction_edge,_before_any_hop": {"r²SCAN": "+2", "HSE06": "0", "DD-PBE0": "0", "HISS": "0", "HSE06, relaxed": "0"}, "those_methods_agree_on_it": false, "levels_with_every_charge_at_the_chosen_site_eV": {"(+2/+1)": {"r²SCAN": 0.44, "HSE06": 0.44, "DD-PBE0": 0.09, "HISS": -0.01, "HSE06, relaxed": 0.39}, "(+1/0)": {"r²SCAN": -0.26, "HSE06": -0.45, "DD-PBE0": -0.78, "HISS": -0.65, "HSE06, relaxed": -0.55}}, "correlation_energy_U_there,_the_second_electron's_level_less_the_first's_eV": {"r²SCAN": -0.7, "HSE06": -0.88, "DD-PBE0": -0.87, "HISS": -0.65, "HSE06, relaxed": -0.94}, "notes": ["At charge +2, the film doesn't go back once the defect is undone, but in r²SCAN stays 0.08 eV over where it began.", "At charge +1, in r²SCAN, the highest filled level lies over the conduction edge or within 0.6 eV of it, so in a larger cell the band may take its electrons.", "At charge 0, the film doesn't go back once the defect is undone, but in r²SCAN stays 0.08 eV over where it began.", "In HSE06 and relaxed HSE06, the other charge is the stable one after that hop."], "note_on_the_runs": "A run of rough relaxations has up to four, with the time of all and the steps of the longest.", "run_times": ["rough r²SCAN relaxations of a search, in our DFT code, 48 runs (155 to 156 atoms): 56 to 2,587 s each on 4 vCPUs (AMD EPYC, Intel Xeon).", "relaxations with a learned potential, and not DFT, 2 runs (155 atoms): 9 to 10 s each on one shared H100.", "r²SCAN relaxation and single point, in our DFT code, 6 runs (155 to 156 atoms): 168 to 616 s each on 8 vCPUs (AMD EPYC, Intel Xeon).", "single points in HSE06, DD-PBE0, HISS, with the search for lower states, in our DFT code, 3 runs (155 atoms): 656 to 7,458 s each on 16 vCPUs (AMD EPYC, Intel Xeon).", "HSE06 relaxation and single point, in our DFT code, 3 runs (155 atoms): 360 to 4,341 s each on 16 vCPUs (AMD EPYC, Intel Xeon).", "the molecule O₂ in each method, in our DFT code (2 atoms): 82 s on one H200.", "r²SCAN force constants by finite differences, in our DFT code (156 atoms): 393 s on 8 vCPUs (Intel Xeon).", "single points in HSE06, DD-PBE0, HISS, with the search for lower states, in our DFT code (156 atoms): 46 s on one H100.", "HSE06 relaxation and single point, in our DFT code (156 atoms): 20 s on one H100.", "single points in r²SCAN, HSE06, DD-PBE0, HISS, with the search for lower states, in our DFT code (156 atoms): 149 s on one H100.", "single points in HSE06, with the search for lower states, in our DFT code (156 atoms): 34 s on one H100."]}